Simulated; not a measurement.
{"formula": "SrBi2Te4", "space_group": "Cmcm", "property": "band gap", "method": {"name": "HSE06, without phonons or spin–orbit coupling, but for the values that name the coupling", "program": "dft", "known_error": "In our tests on 56 compounds of Tl, Pb or Bi, HSE06 without spin–orbit coupling missed the measured gap by 0.5 eV on average, and was usually too wide."}, "notes": ["The change that spin–orbit coupling makes to the gap is from HSE06 made self-consistent with it.", "In our tests on 16 gaps under 4 eV, HSE06 with the coupling was 0.2 eV narrower than measured on average, and it can be 1 eV narrower in an ionic crystal.", "Coordinates of k are in the reciprocal axes of the conventional cell."], "caution": "Some of these results are doubtful; see the notes after them.", "structure": {"cell": {"a": 4.457, "b": 14.616, "c": 15.355}, "sites": [["Sr", "4c", 0, 0.1139, 0.25], ["Bi", "8f", 0, 0.3652, 0.0709], ["Te", "4a", 0, 0, 0], ["Te", "4c", 0, 0.4533, 0.25], ["Te", "8f", 0, 0.2745, 0.6167]], "relaxed_in": "r²SCAN+rVV10", "starting_structure": "a calculated one from the Alexandria database"}, "values": {"band_gap_eV": 1.0, "gap_type": "indirect", "valence_top_at": "Γ", "conduction_bottom_at": "zone-boundary point k = (0, 1, 0)", "least_direct_gap_eV": 1.07, "least_direct_gap_at": "zone-boundary point k = (0, 1, 0)", "band_gap_with_spin_orbit_eV": 0.0}, "ground_state": {"method": "r²SCAN+rVV10", "program": "dft", "energy_above_hull_meV_per_atom": 74, "band_gap_eV": 0.79, "band_gap_with_spin_orbit_eV": 0.0, "magnetic_order": "none"}, "notes_on_the_results": {"notes": ["With the coupling, any gap is under 0.05 eV.", "The remaining notes are on the crystal's structure and ground state.", "Spin–orbit coupling takes the ground state's density of states at the Fermi level from 0.00 to 0.03 per eV per atom."]}, "run_times": {"this_property": ["HSE06 single point with band energies (14 atoms, 48 k-points, bands at 1 k-point): 24 s on 32 vCPUs (Intel Xeon).", "HSE06 single point with band energies, 2 runs (14 atoms, bands at 4 k-points): 24 s (12 k-points) and 26 s (20 k-points) on 16 vCPUs (Intel Xeon).", "HSE06+SOC single point (14 atoms, 20 k-points): 2.8 min on 32 vCPUs (Intel Xeon).", "Together these used 1.9 vCPU-hours."]}}